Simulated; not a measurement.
{"formula": "FeSi4P4", "space_group": "P1", "property": "band gap's change with temperature", "method": {"name": "the non-adiabatic theory of Allen, Heine and Cardona, with r²SCAN's electrons and harmonic phonons from displaced atoms in a supercell, and a learned potential's thermal expansion", "program": "VASP 6.6.1, with our DFT code for the Born charges, the electronic permittivity and the expansion's effect on the gap; UPET 0.3.1 for the learned potentials; phonopy 4.13.0 to test the phonons; and our own scripts for the force constants, the longest polar waves, Fröhlich's estimate and the expansion", "known_error": "In our tests on tetrahedral group IV, III–V and II–VI semiconductors, 12 slopes near 300 K were typically 12% off measurement, mostly too gentle, and 15 zero-point shifts 40% off (most against the values in Miglio et al., arXiv:2011.12765), mostly too large in size, but other crystals may err far more: in LiH the method missed nearly all of the gap's measured fall from 0 to 300 K."}, "notes": ["Each shift, and each change of the cell, is from the static crystal, whose atoms are at rest. A band edge's shift is positive upward in energy. The edges' wave vectors are the ground state's, and a real or warm crystal may order its valleys otherwise. Excitons, spin–orbit coupling and the phonons' anharmonicity are left out.", "The thermal expansion is by the quasi-harmonic approximation to first order, in the learned potential PET-OMAD, on a structure that the potential relaxed and DFT didn't. Its strains are put on the cell that is given, and DFT gives their effect on the gap.", "Such potentials' expansions are typically 10 to 20% off measurement, and sometimes far more, and they often err on which axis expands more.", "The phonons were calculated in one supercell, of 72 atoms and with one wave vector for its electrons, and interpolated to a mesh of 22×16×12, with a correction for longer polar waves.", "Fröhlich's binding, αħω, is what the field of the polar phonons alone would give a carrier at its band edge, and is only for comparison. Its mass is the square of the mean of √m over directions and over the edge's bands, a polar phonon's energy from the edge.", "A band edge's k is in the reciprocal vectors of the cell that is given.", "The gap at 300 K is the ground state's gap plus the shift, so it has that gap's error.", "The remaining notes are on the crystal's structure and ground state.", "The gap in r²SCAN is typically 20 to 30% too narrow, by our tests."], "caution": "Some of these results are doubtful; see the notes after them.", "structure": {"cell": {"a": 4.873, "b": 5.545, "c": 6.06, "alpha": 85.34, "beta": 68.37, "gamma": 70.39}, "sites": [["Fe", "1a", 0, 0, 0], ["Si", "1a", 0.2385, 0.3382, 0.431], ["Si", "1a", 0.3458, 0.5999, 0.8853], ["Si", "1a", 0.681, 0.7771, 0.2165], ["Si", "1a", 0.8473, 0.9715, 0.6973], ["P", "1a", 0.1568, 0.0112, 0.3092], ["P", "1a", 0.3296, 0.2194, 0.7686], ["P", "1a", 0.6341, 0.3998, 0.1177], ["P", "1a", 0.7637, 0.6423, 0.5646]], "relaxed_in": "r²SCAN", "starting_structure": "a calculated one from the Materials Project"}, "values": {"slope_at_300_K_meV_per_K": -0.24, "zero_point_shift_meV": -78, "shift_at_300_K_meV": -116, "change_from_0_to_300_K_meV": -38, "band_gap_at_300_K_in_r²SCAN_eV": 1.17, "by_vibrations_at_a_fixed_lattice": {"slope_at_300_K_meV_per_K": -0.24, "zero_point_shift_meV": -77, "shift_at_300_K_meV": -115}, "by_thermal_expansion": {"slope_at_300_K_meV_per_K": 0.0, "zero_point_shift_meV": -2, "shift_at_300_K_meV": -1}, "valence_edge_at_a_fixed_lattice": {"at": "Γ", "slope_at_300_K_meV_per_K": 0.11, "zero_point_shift_meV": 36, "shift_at_300_K_meV": 52}, "conduction_edge_at_a_fixed_lattice": {"at": "a point near k = (0.09, 0.37, 0.5)", "slope_at_300_K_meV_per_K": -0.14, "zero_point_shift_meV": -41, "shift_at_300_K_meV": -63}, "frohlich_coupling": {"hole": 0.32, "electron": 0.17}, "frohlich_binding_meV": {"hole": 16, "electron": 8}, "frohlich_mass_m_e": {"hole": 2.3, "electron": 0.64}, "mean_electronic_permittivity": 14.7, "mean_static_permittivity": 18.0, "mean_polar_phonon_meV": 49, "mean_phonon_meV": 41, "rms_displacement_along_one_axis_pm": {"Si": {"0 K": 4.6, "300 K": 6.7}, "P": {"0 K": 4.4, "300 K": 6.5}, "Fe": {"0 K": 3.5, "300 K": 5.4}}, "volume_change_in_a_learned_potential_percent": {"0 K": 0.62, "300 K": 0.88}, "axes_change_at_300_K_in_a_learned_potential_percent": {"a": 0.46, "b": 0.27, "c": 0.16}}, "measured": ["Measured: band gap 1.18 eV (powder, diffuse reflectance)."], "ground_state": {"method": "r²SCAN", "program": "our DFT code", "energy_above_hull_meV_per_atom": 0, "band_gap_eV": 1.29, "magnetic_order": "none"}, "notes_on_the_results": {"notes": ["A second learned potential, PET-MAD, gives its own expansion, likewise of a structure that it relaxed, which moves the gap by −3 meV at 0 K and −4 meV at 300 K, with a slope of −0.009 meV/K.", "Halving that mesh moves the shifts at 0 and 300 K by 1 and 1 meV, and the slope by 0.00 meV/K.", "Another valley lies close to the valence edge, and may shift differently.", "Another valley lies close to the conduction edge, and may shift differently.", "In VASP's runs for the vibrations, the gap between the wave vectors of the ground state's edges is 1.29 eV before any shift."]}, "run_times": {"this_property": ["Our DFT code, r²SCAN single point (9 atoms, 120 k-points): 10 s on 4 vCPUs (AMD EPYC).", "Our DFT code, r²SCAN single point, 7 runs (9 atoms, 280 k-points): 7 to 9 s each on 16 vCPUs (AMD EPYC), summing to 58 s.", "Our DFT code, r²SCAN DFPT permittivity and Born charges with their ground state (9 atoms, 120 k-points, further k-points of its own for the field's response): 43 s on 16 vCPUs (AMD EPYC).", "The learned potential PET-OMAD, relaxation, and quasi-harmonic phonons in supercells (9-atom unit cell): 2.0 min on 4 vCPUs (AMD EPYC).", "Our DFT code, r²SCAN single point with band energies, 7 runs (9 atoms, 75 k-points, bands at 107 k-points): 15 to 21 s each on 4 vCPUs (AMD EPYC), summing to 2.1 min.", "The learned potential PET-MAD, relaxation, and quasi-harmonic phonons in supercells (9-atom unit cell): 3.5 min on 4 vCPUs (AMD EPYC).", "Our DFT code, r²SCAN single point with band energies, 7 runs (9 atoms, 75 k-points): from 13 s (bands at 1 k-point) to 23 s (bands at 52 k-points) on 4 vCPUs (AMD EPYC), summing to 2.0 min."]}}